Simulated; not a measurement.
{"formula": "Ca2MgSb2", "space_group": "Cmc2_1", "property": "relaxed structure and formation energy", "method": {"name": "r²SCAN+rVV10", "program": "dft", "known_error": "On compounds with a large volume per atom in our tests, it missed measured formation enthalpies by 0.06 eV per atom and volumes by 1.7% on average. Its competing phases and elements may have used one too. Put on one zero, their energies agreed within 0.13 meV per atom in nine of ten, but about one magnetic run in fifty ended in another state."}, "notes": ["A learned potential took the relaxation's first steps, and DFT finished it. No distortion of lower symmetry was looked for, except any that an order of spins or orbitals brings, so the crystal may be unstable against one.", "The values with spin–orbit coupling rest on a further run, with no atom moved. All the others leave it out.", "The hull is built from a list of measured and predicted phases of these elements, in the same method. Most of those were relaxed by a learned potential and then loosely by DFT, which in a few left the potential's cell as it was.", "A label such as Ca1 counts that element's sites, in the structure's order.", "The formation energy is relative to fcc Ca, hcp Mg and rhombohedral Sb.", "Our list of phases has no other structure of this formula, so none was compared.", "Without spin–orbit coupling, a narrow gap in r²SCAN+rVV10 of a compound of Sb, Te, Hg or Tl can be too wide as well as too narrow.", "With spin–orbit coupling a gap in r²SCAN+rVV10 is usually too narrow, so it needn't be nearer the real one than the gap without."], "structure": {"cell": {"a": 4.631, "b": 17.309, "c": 7.39}, "sites": [["Ca", "4a", 0, 0.0254, 0], ["Ca", "4a", 0, 0.1987, 0.3209], ["Mg", "4a", 0, 0.4013, 0.1663], ["Sb", "4a", 0, 0.177, 0.767], ["Sb", "4a", 0, 0.4349, 0.7834]], "relaxed_in": "r²SCAN+rVV10", "before_relaxation": {"source": "a calculated one from the Open Quantum Materials Database", "space_group": "Cmc2_1", "cell": {"a": 4.666, "b": 17.443, "c": 7.426}, "sites": [["Ca", "4a", 0, 0.0248, 0], ["Ca", "4a", 0, 0.1984, 0.3226], ["Mg", "4a", 0, 0.4012, 0.1686], ["Sb", "4a", 0, 0.1776, 0.7706], ["Sb", "4a", 0, 0.4344, 0.7831]]}}, "values": {"formation_energy_eV_per_atom": -1.065, "energy_above_hull_meV_per_atom": 0, "cohesive_energy_eV_per_atom": 3.43, "band_gap_eV": 0.81, "gap_is_direct": false, "least_direct_gap_eV": 1.12, "density_g_per_cm3": 3.9, "volume_Å3_per_atom": 29.62, "magnetic_order": "none", "formation_energy_with_spin_orbit_eV_per_atom": -1.065, "band_gap_with_spin_orbit_eV": 0.68, "least_direct_gap_with_spin_orbit_eV": 1.02, "dimensions_of_bonding": 3, "is_polar": true, "nearest_neighbours_Å": {"Mg–Sb": 2.78, "Ca–Sb": 3.14}, "neighbours": {"Ca1": "5 Sb (1 at 3.14, 2 at 3.20 and 2 at 3.22 Å), 4 Mg (2 at 3.39 and 2 at 3.61 Å) and 3 Ca (2 at 3.80 and 1 at 3.82 Å)", "Ca2": "5 Sb (2 at 3.19, 2 at 3.28 and 1 at 3.32 Å), 1 Mg at 3.69 Å and 1 Ca at 3.82 Å", "Mg": "4 Sb (2 at 2.78, 1 at 2.89 and 1 at 2.96 Å) and 5 Ca (2 at 3.39, 2 at 3.61 and 1 at 3.69 Å)", "Sb1": "2 Mg at 2.78 Å (113° apart) and 4 Ca (1 at 3.14, 2 at 3.19 and 1 at 3.32 Å)", "Sb2": "2 Mg at 2.89 and 2.96 Å and 6 Ca (2 at 3.20, 2 at 3.22 and 2 at 3.28 Å)"}, "lowest_mixture_of_other_formulas": [{"formula": "CaMg2Sb2", "space_group": "P-3m1", "share_of_atoms": 0.5, "formation_energy_eV_per_atom": -0.881, "structure_is_from": "the Materials Project"}, {"formula": "Ca16Sb11", "space_group": "P-42_1m", "share_of_atoms": 0.386, "formation_energy_eV_per_atom": -1.224, "structure_is_from": "Alexandria"}, {"formula": "Ca5Sb3", "space_group": "Pnma", "share_of_atoms": 0.114, "formation_energy_eV_per_atom": -1.196, "structure_is_from": "the Materials Project"}], "energy_above_that_mixture_meV_per_atom": -16}, "notes_on_the_results": {"notes": ["The relaxed crystal is itself among the listed phases, one from OQMD.", "No moments survive from a start with parallel spins.", "The band gap is indirect, from Γ to the zone-boundary point k = (0, 1, 0). The least direct gap lies at a point near k = (0, 0.5, 0). Here k is in the reciprocal axes of the conventional cell."]}, "run_times": {"relaxation_and_ground_state": ["The learned potential PET-MAD, first guess at the structure, which DFT may not use (10 atoms): 13 s on 4 vCPUs (AMD EPYC).", "r²SCAN+rVV10 single point, 3 runs (10 atoms): from 19 s (160 k-points) to 23 s (48 k-points) on 4 vCPUs (AMD EPYC), summing to 63 s.", "r²SCAN+rVV10 relaxation (10 atoms, 60 k-points, 5 steps): 10 s on 16 vCPUs (AMD EPYC).", "r²SCAN+rVV10 single point with band energies (10 atoms, 120 k-points, bands at 83 k-points): 18 s on 16 vCPUs (AMD EPYC).", "r²SCAN+rVV10 single point with band energies (10 atoms, 120 k-points, bands at 16 k-points): 44 s on 4 vCPUs (AMD EPYC).", "r²SCAN+rVV10+SOC single point with band energies, 2 runs (10 atoms, 48 k-points): 24 s (bands at 13 k-points) and 29 s (with a search for the band edges over many further k-points) on 16 vCPUs (AMD EPYC).", "Together these used 30 vCPU-minutes."]}}